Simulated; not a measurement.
{"material": "amorphous Mg₂Ta₂O₇ on SiGe", "family": "amorphous insulators on silicon, germanium and other cubic channels", "design": {"channel": "SiGe", "host": "Mg", "guest": "Ta", "share": 0.5, "nitrogen": 0}, "what": "one cell of amorphous Mg₂Ta₂O₇", "formula": "Mg20Ta20O70", "method": "Quenched from the melt with the learned potential PET-MAD, which also gave the vibrations, and relaxed with its cell in r²SCAN (our DFT code). The gap with vibrations is from one snapshot, so its difference from the gap at rest is noisy. A gap is at Γ. It passes over one filled level for every 20 anions, and up to as many empty ones that are spread over fewer than ten atoms. The optical permittivity is from r²SCAN in VASP.", "check_against_measurements": {"summary": "This method failed its check, against internal photoemission from one group on 12 channels and photoemission from seven groups on silicon. Between channels, a change in the insulator's conduction edge over the channel's valence edge was 0.68 eV off (root mean square), where 0.5 was allowed and predicting no change gives 0.70. A change of insulator was 0.69 eV off for electrons, against 0.64, and 0.87 for holes, against 0.92. Without silica, both were about twice as far off as predicting no change. Against internal photoemission, the conduction edges of insulators other than silica lay 0.5 eV too low on silicon, on average, and 0.5 eV too high on germanium. Barriers for holes were 0.7 eV too high on average, and Al₂O₃'s and HfO₂'s on silicon 0.9 to 2.3 eV too high. Nine of the alloy channels weren't compared, SiGe among them. The channel's gap, which the barrier for electrons subtracts, is unchecked, as are the density, the permittivity and the bonds.", "properties": {}}, "caveats": ["By our own rule, a cell is partly crystallised if its cations' strongest Bragg peak is over half a perfect crystal's. Glassy ones have 0.15 to 0.4 of it, and some lie between.", "The hybrid's gaps of these glasses can miss those of real films by about 2 eV either way. Silica's is 9.9 eV against a measured 8.9 (Afanas'ev and Stesmans, 2000)."], "quench_ps": 15.3, "partly_crystallised": false, "density_g_cm3": 5.877, "optical_permittivity_zz": 3.471, "gap_ev": {"r2scan": 4.062, "hse06": 5.156, "dielectric_dependent_pbe0": 6.285, "dielectric_dependent_pbe0_with_vibrations": 6.277}, "cations": {"Mg": {"anions_around": 4.85, "median_bond_angstrom": 2.036}, "Ta": {"anions_around": 5.65, "median_bond_angstrom": 1.962}}, "largest_force_left_ev_angstrom": 0.038, "structure_from_learned_potential": {"lattice_angstrom": [[11.409, 0.0, 0.0], [0.0, 11.409, 0.0], [0.0, 0.0, 11.409]], "sites_fractional": [["O", 0.5456, 0.0602, 0.949], ["O", 0.8752, 0.5349, 0.3114], ["O", 0.5673, 0.808, 0.9562], ["O", 0.4508, 0.954, 0.768], ["O", 0.6319, 0.1508, 0.5509], ["Mg", 0.9188, 0.0788, 0.4133], ["O", 0.0933, 0.3374, 0.7216], ["O", 0.0843, 0.2358, 0.0021], ["O", 0.373, 0.754, 0.3343], ["Ta", 0.0911, 0.2129, 0.1837], ["O", 0.2446, 0.5561, 0.3429], ["Mg", 0.5397, 0.0476, 0.1255], ["O", 0.5879, 0.8249, 0.309], ["O", 0.0591, 0.9636, 0.4588], ["Mg", 0.7071, 0.4169, 0.0247], ["O", 0.8292, 0.2424, 0.3906], ["Mg", 0.9791, 0.6883, 0.675], ["Ta", 0.988, 0.5782, 0.955], ["Mg", 0.2034, 0.0842, 0.4207], ["Ta", 0.4658, 0.1592, 0.4608], ["Mg", 0.9176, 0.2848, 0.9947], ["O", 0.7138, 0.4532, 0.4444], ["O", 0.5663, 0.2928, 0.4011], ["Mg", 0.5863, 0.727, 0.6317], ["O", 0.7627, 0.2931, 0.907], ["O", 0.323, 0.74, 0.7389], ["O", 0.27, 0.1995, 0.8201], ["O", 0.9473, 0.2983, 0.1788], ["O", 0.1259, 0.5092, 0.9053], ["O", 0.2317, 0.7989, 0.5277], ["O", 0.2656, 0.9933, 0.9666], ["Mg", 0.0545, 0.8202, 0.1363], ["O", 0.2365, 0.394, 0.5557], ["O", 0.8011, 0.7339, 0.3555], ["O", 0.5443, 0.3139, 0.786], ["O", 0.4575, 0.4261, 0.2049], ["Ta", 0.0437, 0.0241, 0.6604], ["Ta", 0.749, 0.8841, 0.3106], ["Ta", 0.4357, 0.8982, 0.3824], ["O", 0.9879, 0.8654, 0.6822], ["Ta", 0.2581, 0.2634, 0.6669], ["O", 0.4069, 0.2209, 0.609], ["O", 0.8848, 0.8444, 0.1912], ["O", 0.1598, 0.1499, 0.5864], ["O", 0.3846, 0.1198, 0.1349], ["Ta", 0.2679, 0.6717, 0.2366], ["O", 0.6965, 0.6739, 0.1316], ["Mg", 0.8558, 0.6629, 0.2018], ["Ta", 0.292, 0.9732, 0.1297], ["O", 0.696, 0.0796, 0.7695], ["O", 0.0616, 0.161, 0.3381], ["O", 0.2079, 0.9602, 0.6947], ["O", 0.5567, 0.4728, 0.9678], ["Ta", 0.0945, 0.8042, 0.4498], ["Mg", 0.3667, 0.2771, 0.1883], ["O", 0.0532, 0.403, 0.4409], ["Ta", 0.3414, 0.8735, 0.6585], ["Ta", 0.8406, 0.9717, 0.0744], ["Mg", 0.3823, 0.0798, 0.878], ["O", 0.5386, 0.5778, 0.7116], ["O", 0.6772, 0.9303, 0.1378], ["O", 0.2521, 0.562, 0.1102], ["Ta", 0.6095, 0.9346, 0.8522], ["Ta", 0.6887, 0.2423, 0.7762], ["O", 0.1344, 0.0525, 0.1438], ["Ta", 0.4766, 0.4741, 0.8124], ["O", 0.9902, 0.9227, 0.0067], ["O", 0.3401, 0.2251, 0.3767], ["O", 0.5261, 0.0459, 0.3428], ["Ta", 0.829, 0.597, 0.4663], ["Mg", 0.9301, 0.875, 0.8479], ["O", 0.2275, 0.8137, 0.1254], ["O", 0.9418, 0.6917, 0.8447], ["Mg", 0.9337, 0.3806, 0.328], ["O", 0.4459, 0.6614, 0.1437], ["O", 0.4706, 0.8267, 0.5383], ["O", 0.1237, 0.5904, 0.6667], ["Mg", 0.7364, 0.0059, 0.6117], ["Mg", 0.246, 0.591, 0.7897], ["Ta", 0.5676, 0.7714, 0.1204], ["Mg", 0.1993, 0.3391, 0.9104], ["Mg", 0.7996, 0.2069, 0.2082], ["Mg", 0.2216, 0.3917, 0.3827], ["O", 0.4471, 0.9018, 0.1506], ["O", 0.0106, 0.0596, 0.8128], ["O", 0.2886, 0.9676, 0.3136], ["O", 0.336, 0.3549, 0.0188], ["Mg", 0.6057, 0.4146, 0.2849], ["O", 0.8279, 0.0405, 0.2536], ["O", 0.721, 0.6673, 0.5571], ["Ta", 0.0744, 0.4474, 0.6009], ["O", 0.9733, 0.7062, 0.5014], ["O", 0.2026, 0.3214, 0.2208], ["O", 0.325, 0.4193, 0.7606], ["O", 0.7749, 0.9214, 0.9247], ["Mg", 0.1066, 0.0634, 0.9554], ["O", 0.8515, 0.1311, 0.0502], ["O", 0.3761, 0.0164, 0.5079], ["O", 0.6983, 0.335, 0.1709], ["O", 0.9147, 0.5171, 0.5948], ["Ta", 0.712, 0.2918, 0.4922], ["O", 0.1146, 0.7523, 0.2962], ["O", 0.9041, 0.0844, 0.5912], ["Ta", 0.399, 0.4984, 0.0636], ["O", 0.7642, 0.3187, 0.6506], ["O", 0.7697, 0.9529, 0.4529], ["O", 0.878, 0.4635, 0.9881], ["O", 0.9972, 0.6601, 0.0936], ["O", 0.3778, 0.5756, 0.9065], ["O", 0.6621, 0.8675, 0.7082]]}, "structure_after_r2scan": {"lattice_angstrom": [[11.274, -0.142, 0.073], [-0.142, 11.347, 0.229], [0.073, 0.229, 11.548]], "sites_fractional": [["O", 0.5672, 0.0857, 0.924], ["O", 0.8684, 0.5332, 0.3155], ["O", 0.5653, 0.819, 0.9605], ["O", 0.4561, 0.962, 0.7633], ["O", 0.625, 0.1327, 0.5427], ["Mg", 0.9196, 0.0787, 0.4121], ["O", 0.0833, 0.3338, 0.7159], ["O", 0.083, 0.2441, 0.0013], ["O", 0.3741, 0.7529, 0.3304], ["Ta", 0.0913, 0.2189, 0.181], ["O", 0.2424, 0.5541, 0.3405], ["Mg", 0.5511, 0.0583, 0.1016], ["O", 0.5885, 0.8282, 0.3059], ["O", 0.0617, 0.961, 0.4593], ["Mg", 0.7028, 0.4121, 0.0287], ["O", 0.8239, 0.2411, 0.3991], ["Mg", 0.9775, 0.6886, 0.6774], ["Ta", 0.9892, 0.5806, 0.9595], ["Mg", 0.2043, 0.0841, 0.4173], ["Ta", 0.4633, 0.1547, 0.4653], ["Mg", 0.9158, 0.2898, 0.9937], ["O", 0.7136, 0.4494, 0.4564], ["O", 0.561, 0.2977, 0.4153], ["Mg", 0.5758, 0.7135, 0.6308], ["O", 0.7539, 0.2902, 0.9145], ["O", 0.3409, 0.7357, 0.7299], ["O", 0.2516, 0.1953, 0.8217], ["O", 0.9462, 0.3029, 0.1817], ["O", 0.1249, 0.5121, 0.9058], ["O", 0.2353, 0.798, 0.5269], ["O", 0.2814, 0.0048, 0.965], ["Mg", 0.058, 0.8235, 0.1334], ["O", 0.2381, 0.3963, 0.5563], ["O", 0.8064, 0.7349, 0.3564], ["O", 0.5177, 0.2921, 0.8103], ["O", 0.4604, 0.4299, 0.2043], ["Ta", 0.0416, 0.0219, 0.6569], ["Ta", 0.7536, 0.8851, 0.3095], ["Ta", 0.4336, 0.8975, 0.3813], ["O", 0.9775, 0.8646, 0.6834], ["Ta", 0.252, 0.2633, 0.666], ["O", 0.401, 0.2122, 0.6138], ["O", 0.8881, 0.8472, 0.1879], ["O", 0.1593, 0.1491, 0.5836], ["O", 0.3992, 0.1282, 0.1312], ["Ta", 0.2676, 0.6723, 0.2331], ["O", 0.6968, 0.6833, 0.1372], ["Mg", 0.857, 0.6649, 0.2049], ["Ta", 0.2978, 0.9825, 0.1269], ["O", 0.71, 0.0664, 0.758], ["O", 0.0635, 0.1622, 0.3357], ["O", 0.206, 0.951, 0.6947], ["O", 0.5577, 0.4742, 0.969], ["Ta", 0.1003, 0.8033, 0.445], ["Mg", 0.3718, 0.2767, 0.1957], ["O", 0.0511, 0.4038, 0.443], ["Ta", 0.3453, 0.8779, 0.6552], ["Ta", 0.8474, 0.9741, 0.0697], ["Mg", 0.3917, 0.0961, 0.8629], ["O", 0.5399, 0.5564, 0.71], ["O", 0.6817, 0.9386, 0.1347], ["O", 0.2494, 0.565, 0.1089], ["Ta", 0.6158, 0.9307, 0.84], ["Ta", 0.6645, 0.2177, 0.8083], ["O", 0.1439, 0.0632, 0.141], ["Ta", 0.4721, 0.4615, 0.8205], ["O", 0.9988, 0.9297, 0.0038], ["O", 0.3376, 0.2241, 0.378], ["O", 0.5233, 0.0477, 0.349], ["Ta", 0.8259, 0.5945, 0.4692], ["Mg", 0.9356, 0.8773, 0.8509], ["O", 0.2319, 0.8211, 0.1235], ["O", 0.9446, 0.6938, 0.8481], ["Mg", 0.931, 0.3792, 0.3318], ["O", 0.4431, 0.6656, 0.1422], ["O", 0.4753, 0.8297, 0.5357], ["O", 0.1232, 0.591, 0.6665], ["Mg", 0.7403, 0.0006, 0.6046], ["Mg", 0.2492, 0.591, 0.7846], ["Ta", 0.5679, 0.7792, 0.1244], ["Mg", 0.2021, 0.3464, 0.9084], ["Mg", 0.7982, 0.2048, 0.214], ["Mg", 0.221, 0.3872, 0.3839], ["O", 0.4539, 0.9127, 0.1471], ["O", 0.0143, 0.0583, 0.8072], ["O", 0.2885, 0.9677, 0.3113], ["O", 0.3372, 0.3583, 0.0184], ["Mg", 0.6077, 0.4122, 0.2894], ["O", 0.8378, 0.0403, 0.2549], ["O", 0.7148, 0.6637, 0.554], ["Ta", 0.0715, 0.45, 0.5993], ["O", 0.9764, 0.7052, 0.5039], ["O", 0.2057, 0.3259, 0.2188], ["O", 0.3144, 0.415, 0.767], ["O", 0.7792, 0.922, 0.9252], ["Mg", 0.1251, 0.0826, 0.9371], ["O", 0.8505, 0.1358, 0.052], ["O", 0.3643, 0.0106, 0.5079], ["O", 0.6902, 0.3259, 0.1748], ["O", 0.9099, 0.5132, 0.599], ["Ta", 0.7067, 0.2855, 0.5059], ["O", 0.1149, 0.7511, 0.2935], ["O", 0.9054, 0.0839, 0.5855], ["Ta", 0.3979, 0.5025, 0.0641], ["O", 0.7278, 0.2974, 0.6697], ["O", 0.7715, 0.9473, 0.451], ["O", 0.8738, 0.4647, 0.9911], ["O", 0.9991, 0.6621, 0.0944], ["O", 0.378, 0.5736, 0.9038], ["O", 0.6597, 0.85, 0.711]]}, "run_times": ["r²SCAN and HSE06 on the channel's crystal in our DFT code (8 atoms): 40 s on 16 vCPUs (AMD EPYC).", "melt, quench and vibrations of the glass with PET-MAD, 6 runs (110 atoms): 1,496 to 3,610 s each on 4 vCPUs (AMD EPYC).", "r²SCAN relaxation of the glass in our DFT code, 6 runs (110 atoms): 138 to 618 s each on 16 vCPUs (AMD EPYC, Intel Xeon).", "levels of the glass in our DFT code, once with HSE06 and twice with dielectric-dependent PBE0, 6 runs (110 atoms): 251 to 332 s each on 16 vCPUs (AMD EPYC).", "melt and quench of the insulator on the channel with PET-MAD, 10 runs (225 atoms): 567 to 3,404 s each on 16 vCPUs (AMD EPYC, Intel Xeon).", "r²SCAN relaxation of the stack in our DFT code, 10 runs (225 atoms): 135 to 508 s each on 16 vCPUs (AMD EPYC, Intel Xeon)."]}